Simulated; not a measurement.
{"series": "Ions by the loss of I from SnF₄₋ₙIₙ, in the gas", "what_changes": "the number of F ligands that I replaces, n", "about": "These values are gathered from the members' own records, and the series may have further members that aren't given here. A pair of members is compared in the methods that have both. The methods disagree on it if two put it in opposite orders, each by more than any stated margin, and it's otherwise too close to tell if one is within that margin. Signs are counted likewise. A percentage is null where the mean size is within the margin. Agreement between methods doesn't show that they're right.", "quantities": [{"quantity": "the threshold at 0 K of dissociative attachment, with the electron on what is lost, in eV", "methods_and_checks": ["A threshold is the least energy that an electron has to bring for the parts at rest, with no barrier or resonance calculated, and a negative one means that the step gives out energy. Single points in PySCF, in a triple-zeta basis with diffuse functions (quadruple zeta for CCSD(T)), on ωB97X-D3(BJ) structures, with a shared spin–orbit shift and, unless the value is vertical, zero-point energy. A member may never have been made. Each ion has the lowest form that any start reached. Other isomers weren't searched for, and may lie lower. Thresholds of attachment aren't checked against measurements."], "members": [{"member": "e⁻ + SnF3I → SnF3 + I⁻", "ωB97M-V": -0.54, "PBE0-D3(BJ)": -0.5, "r²SCAN-D4": -0.59, "B2GP-PLYP-D3(BJ)": -0.4, "CCSD(T)": -0.41}, {"member": "e⁻ + SnFI3 → SnFI2 + I⁻", "ωB97M-V": -0.68, "PBE0-D3(BJ)": -0.66, "r²SCAN-D4": -0.77, "B2GP-PLYP-D3(BJ)": -0.57, "CCSD(T)": -0.62}, {"member": "e⁻ + SnI4 → SnI3 + I⁻", "ωB97M-V": -0.72, "PBE0-D3(BJ)": -0.71, "r²SCAN-D4": -0.85, "B2GP-PLYP-D3(BJ)": -0.62, "CCSD(T)": -0.69}], "agreement": {"margin": 0.05, "all methods": {"on_each_member's_sign": {"agree": 3, "disagree": 0}, "on_each_pair's_order": {"agree": 2, "disagree": 0, "too_close_to_tell": 1}}, "PBE0-D3(BJ) against ωB97M-V": {"on_each_member's_sign": {"agree": 3, "disagree": 0}, "on_each_pair's_order": {"agree": 2, "disagree": 0, "too_close_to_tell": 1}, "mean_difference": 0.0233, "mean_absolute_difference_as_percent_of_the_mean_size": 3.6, "mean_absolute_difference_in_changes_between_members_as_percent_of_their_mean_size": 16.7}, "r²SCAN-D4 against ωB97M-V": {"on_each_member's_sign": {"agree": 3, "disagree": 0}, "on_each_pair's_order": {"agree": 2, "disagree": 0, "too_close_to_tell": 1}, "mean_difference": -0.09, "mean_absolute_difference_as_percent_of_the_mean_size": 13.9, "mean_absolute_difference_in_changes_between_members_as_percent_of_their_mean_size": 44.4}, "B2GP-PLYP-D3(BJ) against ωB97M-V": {"on_each_member's_sign": {"agree": 3, "disagree": 0}, "on_each_pair's_order": {"agree": 2, "disagree": 0, "too_close_to_tell": 1}, "mean_difference": 0.117, "mean_absolute_difference_as_percent_of_the_mean_size": 18.0, "mean_absolute_difference_in_changes_between_members_as_percent_of_their_mean_size": 22.2}, "CCSD(T) against ωB97M-V": {"on_each_member's_sign": {"agree": 3, "disagree": 0}, "on_each_pair's_order": {"agree": 2, "disagree": 0, "too_close_to_tell": 1}, "mean_difference": 0.0733, "mean_absolute_difference_as_percent_of_the_mean_size": 11.3, "mean_absolute_difference_in_changes_between_members_as_percent_of_their_mean_size": 55.6}}}, {"quantity": "the threshold at 0 K of dissociative ionisation, in eV", "methods_and_checks": ["A threshold is the least energy that an electron has to bring for the parts at rest, with no barrier or resonance calculated, and a negative one means that the step gives out energy. Single points in PySCF, in a triple-zeta basis with diffuse functions (quadruple zeta for CCSD(T)), on ωB97X-D3(BJ) structures, with a shared spin–orbit shift and, unless the value is vertical, zero-point energy. A member may never have been made. Each ion has the lowest form that any start reached. Other isomers weren't searched for, and may lie lower. The check that follows covers only the members that are marked as within it. On 16 measured thresholds of dissociative ionisation (of halomethanes, three hydrides and three carbonyls), ωB97M-V is off by a mean of 0.25 eV (2.1%), which passes the limit of 3% that was set beforehand, as do its trends."], "members": [{"member": "e⁻ + SnF3I → SnF3⁺ + I + 2 e⁻", "ωB97M-V": 12.53, "PBE0-D3(BJ)": 12.63, "r²SCAN-D4": 12.62, "B2GP-PLYP-D3(BJ)": 12.68, "CCSD(T)": 12.62}, {"member": "e⁻ + SnFI3 → SnFI2⁺ + I + 2 e⁻", "ωB97M-V": 10.46, "PBE0-D3(BJ)": 10.52, "r²SCAN-D4": 10.51, "B2GP-PLYP-D3(BJ)": 10.5, "CCSD(T)": 10.45}, {"member": "e⁻ + SnI4 → SnI3⁺ + I + 2 e⁻", "ωB97M-V": 9.94, "PBE0-D3(BJ)": 9.97, "r²SCAN-D4": 9.93, "B2GP-PLYP-D3(BJ)": 9.93, "CCSD(T)": 9.88}], "agreement": {"margin": 0.05, "all methods": {"on_each_member's_sign": {"agree": 3, "disagree": 0}, "on_each_pair's_order": {"agree": 3, "disagree": 0}}, "PBE0-D3(BJ) against ωB97M-V": {"on_each_member's_sign": {"agree": 3, "disagree": 0}, "on_each_pair's_order": {"agree": 3, "disagree": 0}, "mean_difference": 0.0633, "mean_absolute_difference_as_percent_of_the_mean_size": 0.6, "mean_absolute_difference_in_changes_between_members_as_percent_of_their_mean_size": 2.7}, "r²SCAN-D4 against ωB97M-V": {"on_each_member's_sign": {"agree": 3, "disagree": 0}, "on_each_pair's_order": {"agree": 3, "disagree": 0}, "mean_difference": 0.0433, "mean_absolute_difference_as_percent_of_the_mean_size": 0.5, "mean_absolute_difference_in_changes_between_members_as_percent_of_their_mean_size": 3.9}, "B2GP-PLYP-D3(BJ) against ωB97M-V": {"on_each_member's_sign": {"agree": 3, "disagree": 0}, "on_each_pair's_order": {"agree": 3, "disagree": 0}, "mean_difference": 0.06, "mean_absolute_difference_as_percent_of_the_mean_size": 0.6, "mean_absolute_difference_in_changes_between_members_as_percent_of_their_mean_size": 6.2}, "CCSD(T) against ωB97M-V": {"on_each_member's_sign": {"agree": 3, "disagree": 0}, "on_each_pair's_order": {"agree": 3, "disagree": 0}, "mean_difference": 0.00667, "mean_absolute_difference_as_percent_of_the_mean_size": 0.5, "mean_absolute_difference_in_changes_between_members_as_percent_of_their_mean_size": 5.8}}}, {"quantity": "the threshold at 0 K of dissociative attachment, with the electron on what remains, in eV", "methods_and_checks": ["A threshold is the least energy that an electron has to bring for the parts at rest, with no barrier or resonance calculated, and a negative one means that the step gives out energy. Single points in PySCF, in a triple-zeta basis with diffuse functions (quadruple zeta for CCSD(T)), on ωB97X-D3(BJ) structures, with a shared spin–orbit shift and, unless the value is vertical, zero-point energy. A member may never have been made. Each ion has the lowest form that any start reached. Other isomers weren't searched for, and may lie lower. Thresholds of attachment aren't checked against measurements."], "members": [{"member": "e⁻ + SnF3I → SnF3⁻ + I", "ωB97M-V": -1.75, "PBE0-D3(BJ)": -1.56, "r²SCAN-D4": -1.56, "B2GP-PLYP-D3(BJ)": -1.67, "CCSD(T)": -1.66}, {"member": "e⁻ + SnFI3 → SnFI2⁻ + I", "ωB97M-V": -1.71, "PBE0-D3(BJ)": -1.53, "r²SCAN-D4": -1.58, "B2GP-PLYP-D3(BJ)": -1.59, "CCSD(T)": -1.64}, {"member": "e⁻ + SnI4 → SnI3⁻ + I", "ωB97M-V": -1.71, "PBE0-D3(BJ)": -1.54, "r²SCAN-D4": -1.61, "B2GP-PLYP-D3(BJ)": -1.58, "CCSD(T)": -1.67}], "agreement": {"margin": 0.05, "all methods": {"on_each_member's_sign": {"agree": 3, "disagree": 0}, "on_each_pair's_order": {"agree": 0, "disagree": 0, "too_close_to_tell": 3}}, "PBE0-D3(BJ) against ωB97M-V": {"on_each_member's_sign": {"agree": 3, "disagree": 0}, "on_each_pair's_order": {"agree": 0, "disagree": 0, "too_close_to_tell": 3}, "mean_difference": 0.18, "mean_absolute_difference_as_percent_of_the_mean_size": 10.4, "mean_absolute_difference_in_changes_between_members_as_percent_of_their_mean_size": null}, "r²SCAN-D4 against ωB97M-V": {"on_each_member's_sign": {"agree": 3, "disagree": 0}, "on_each_pair's_order": {"agree": 0, "disagree": 0, "too_close_to_tell": 3}, "mean_difference": 0.14, "mean_absolute_difference_as_percent_of_the_mean_size": 8.1, "mean_absolute_difference_in_changes_between_members_as_percent_of_their_mean_size": null}, "B2GP-PLYP-D3(BJ) against ωB97M-V": {"on_each_member's_sign": {"agree": 3, "disagree": 0}, "on_each_pair's_order": {"agree": 0, "disagree": 0, "too_close_to_tell": 3}, "mean_difference": 0.11, "mean_absolute_difference_as_percent_of_the_mean_size": 6.4, "mean_absolute_difference_in_changes_between_members_as_percent_of_their_mean_size": null}, "CCSD(T) against ωB97M-V": {"on_each_member's_sign": {"agree": 3, "disagree": 0}, "on_each_pair's_order": {"agree": 0, "disagree": 0, "too_close_to_tell": 3}, "mean_difference": 0.0667, "mean_absolute_difference_as_percent_of_the_mean_size": 3.9, "mean_absolute_difference_in_changes_between_members_as_percent_of_their_mean_size": null}}}]}